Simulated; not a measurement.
{"formula": "CrAm6Si2S14", "space_group": "P3", "property": "magnetic ground state among collinear orders", "method": {"name": "r²SCAN", "program": "dft", "known_error": "On compounds of Ce, Yb and the actinides in our tests, it told rightly whether a magnet has a net moment or is an antiferromagnet in 29 of 41, and gave moments to 30 of 43 that have no magnetic order."}, "notes": ["The moments are spins alone, and a site's is that within a sphere whose radius is about 0.4 of its atom's shortest bond.", "A label such as Am1 counts that element's sites, in the structure's order.", "The values with spin–orbit coupling rest on a further run, with no atom moved and the spins started along c. All the others leave it out.", "The polarisation is averaged over about 0.1 eV.", "Nearly all the compounds of Am from which the hull is built are copies of like elements' compounds, so a missing competing phase is likelier than usual.", "A partly filled 5f shell has several states in r²SCAN, and a calculation can end in one that is up to 0.1 eV per atom above the lowest, with another gap and another ranking of the magnetic orders. In our tests against measurement, r²SCAN bound trivalent americium too weakly, by about 0.8 eV for each Am atom, and tetravalent by 0.4. So it can make americium divalent where it really isn't.", "The moments on americium are the spins alone, without the orbital moment. In trivalent americium, the usual kind, the orbital moment cancels the spin, so americium may really have no moment.", "Without a U, r²SCAN can turn an insulating sulfide or selenide with moments into a metal, as r²SCAN did GaV₄S₈ in our tests, though most such metals had no gap in HSE06 either.", "r²SCAN can give a metal moments that are too large, or that the real one lacks, and can choose the wrong order."], "caution": "Some of these results are doubtful; see the notes after them.", "structure": {"cell": {"a": 10.047, "c": 5.756}, "sites": [["Cr", "1a", 0, 0, 0.0002], ["Am", "3d", 0.1277, 0.356, 0.7336], ["Am", "3d", 0.3598, 0.2371, 0.2273], ["Si", "1b", "1/3", "2/3", 0.147], ["Si", "1c", "2/3", "1/3", 0.6478], ["S", "1b", "1/3", "2/3", 0.5096], ["S", "1c", "2/3", "1/3", 0.0121], ["S", "3d", 0.0793, 0.2345, 0.2278], ["S", "3d", 0.1099, 0.5836, 1.0037], ["S", "3d", 0.2345, 0.1498, 0.7672], ["S", "3d", 0.5199, 0.1101, 0.5083]], "relaxed_in": "r²SCAN", "starting_structure": "a guess, made by putting other elements into another crystal's structure, with its cell estimated from like compounds, by learned potentials and a fit to DFT's volumes"}, "values": {"magnetic_order": "ferrimagnetic", "kind_of_order_is_decided_in_this_method": false, "net_moment_μB_per_formula_unit": 34.0, "magnetisation_T": 0.79, "site_moments_μB": {"Cr": -2.62, "Am1": 5.94, "Am2": 5.96, "S2": -0.04, "S3": -0.11, "S4": -0.05, "S5": -0.1, "S6": -0.04}, "spin_polarisation_at_fermi_level_percent": 100, "whole_band_gap_of_the_insulating_spin_eV": 2.27, "with_spin_orbit": {"sizes_of_spin_moments_μB": {"Cr": 2.61, "Am": 5.75}, "net_spin_moment_μB_per_formula_unit": 33.05}, "without_it_on_the_same_k_points": {"sizes_of_spin_moments_μB": {"Cr": 2.62, "Am": 5.95}, "net_spin_moment_μB_per_formula_unit": 34.0}, "list_of_orders": [{"order": "the ground state's order (spins opposed in all of the Am2–Cr pairs at 3.44 Å, none of the Am1–Am2 pairs at 4.28 Å, none of the Am2–Am2 pairs at 4.73 Å, all of the Am1–Cr pairs at 5.26 Å, none of the Am1–Am2 pairs at 5.45 Å and all of the Am2–Cr pairs at 5.49 Å)", "energy_meV_per_magnetic_atom": -2.3}, {"order": "parallel spins", "energy_meV_per_magnetic_atom": 0}, {"order": "spins opposed in all of the Am2–Cr pairs at 3.44 Å, half of the Am1–Am2 pairs at 4.28 Å, none of the Am2–Am2 pairs at 4.73 Å, none of the Am1–Cr pairs at 5.26 Å, none of the Am1–Am2 pairs at 5.45 Å and none of the Am2–Cr pairs at 5.49 Å", "energy_meV_per_magnetic_atom": 6.2}]}, "ground_state": {"method": "r²SCAN", "program": "dft", "energy_above_hull_meV_per_atom": 0}, "notes_on_the_results": {"notes": ["By their coarse meshes of k-points, the list's energies can be several meV off.", "The magnetic order is undecided, since the lowest states are too close to rank with confidence. One of them has a net moment of 40.0 μB per formula unit, and the values are for another. Spins are opposed in all of the Am2–Cr pairs at 3.44 Å and in all of the Am1–Cr pairs at 3.49 Å. The pairs that S bridges at over 140° are Am–S–Cr at 5.26 Å (142°) and 5.47 Å (143°), all opposed; and Am–S–Am at 5.44 Å (158°) and 5.51 Å (160°), all parallel.", "This is the lowest state found from 31 collinear starts. The list's distances and energies, per Cr or Am atom, are from rougher runs with fewer k-points, on the structure relaxed from parallel spins. With the two compared states relaxed and with the full k-points, this state lies 3.0 meV per Cr or Am atom below parallel spins. The list leaves out further states, from +8.6 up.", "The Cr ions lie on a symmetry axis and, by a rough count from the net moment, may have their d level partly filled, and no run started from a Jahn–Teller distortion that alternates from ion to ion. So r²SCAN could have missed a gap that needs such a distortion, or an order of the orbitals or charges.", "It is a half-metal, with its gap in the minority spin. r²SCAN puts the filled 5f levels of americium too high and the empty ones too low, which can close a gap, and then makes its magnetic order and spin polarisation unreliable.", "Spin–orbit coupling takes the ground state's density of states at the Fermi level from 0.46 to 0.63 per eV per atom. So large a change may come from a sharp peak, and is then unreliable."]}}